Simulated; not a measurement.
{"formula": "ScZr2Ti2", "space_group": "P4/mbm", "property": "optical response and colour of a metal", "method": {"name": "r²SCAN", "program": "dft", "known_error": "In our tests on 21 metals, its reflectance near 633 nm missed the measured one by 4 percentage points in the median, but by 19 to 28 in copper, TiN and AuAl₂, and in an earlier test by 38 in VN."}, "notes": ["The spectrum is that of independent particles, without local fields or spin–orbit coupling. The free electrons' damping isn't calculated, but taken as 0.1 eV. The transitions between bands are smeared by 0.1 eV, and their lifetimes, which would smooth peaks and dips, are left out.", "A reflectance is a flat surface's at normal incidence, and the colour is that of its mirror reflection in daylight. They and ε are means over polarisations. The film is free-standing and has that mean ε, and the sunlight is AM1.5G. The sphere is far smaller than the wavelength, and a value for a range is a mean over photon energy.", "The lowest plasmon is taken as the first energy at which ε₁ rises through zero with an ε₂ under 2, or under 5 if that zero is sharp. The strongest peak of energy loss can lie far higher. Over 8 eV ε₁ often grazes zero, so the plasmon can be many eV wide, and another zero could have counted. Its energy hasn't been tested against measurement."], "values": {"unscreened_plasma_energy_of_free_electrons_eV": 3.54, "least_unscreened_plasma_energy_over_polarisations_eV": 2.55, "polarisation_of_plasmon_and_onset": "along c", "lowest_plasmon_eV": 8.89, "interband_onset_eV": null, "reflectance_percent": {"450 nm": 59, "550 nm": 60, "633 nm": 61, "650 nm": 62}, "permittivity_at_633_nm": {"ε1": -2.3, "ε2": 28}, "interband_ε2": {"0.5 eV": 50, "0.75 eV": 40, "1 eV": 34, "1.25 eV": 33, "1.5 eV": 29, "2 eV": 27, "3 eV": 15, "5 eV": 7.5}, "plasmonic_quality_−ε1/ε2_at_633_nm": 0.08, "colour_CIELAB": {"L*": 82, "a*": 1, "b*": 1, "C*": 1}, "sunlight_absorbed_by_an_opaque_piece_percent": 40, "daylight_through_a_10_nm_film_percent": 18, "width_of_hyperbolic_range_eV": 0.0, "absorption_of_a_small_sphere_in_water_um2_per_um3": {"400 to 700 nm": 13, "700 to 1350 nm": 4.1}, "mean_interband_ε2_from_800_to_2500_nm": 36}, "structure": {"cell": {"a": 7.857, "c": 3.454}, "sites": [["Sc", "2a", 0, 0, 0], ["Zr", "4h", 0.1669, 0.6669, 0.5], ["Ti", "4g", 0.3744, 0.8744, 0]], "relaxed_in": "r²SCAN", "starting_structure": "a calculated one from the Alexandria database"}, "ground_state": {"method": "r²SCAN", "program": "dft", "energy_above_hull_meV_per_atom": 92, "magnetic_order": "none"}, "notes_on_the_results": {"notes": ["The free electrons' plasma energy is 3.54 eV (2.6 across c and 5.0 along c). The plasmon is given for light polarised along c, where the crystal conducts best. With the transitions between bands, the lowest plasmon lies at 8.89 eV, where that polarisation's ε₁ rises through zero and ε₂, with the free electrons' part, is 1.7.", "Up to 8 eV, the mean ε₂ of the transitions between bands has a local peak of 3.4 at 7.4 eV. For light polarised along c, the ε₂ of the transitions between bands is already over 1 at 0.3 eV, the lowest energy that is looked at, so no onset is given. A clear window, in which it stays under 1 just above the plasmon, is looked for only where the plasmon lies under 5 eV.", "At 633 nm, by axis, ε is 0.61 + 31i across c and −8.0 + 22i along c. Depending on the polarisation, it reflects 60% across c and 63% along c, a contrast of 3 points.", "The absorption of a small sphere of it in water has no strong, clear peak between 0.5 and 5 eV, but rises to 70 μm² per μm³ by 5 eV. The sphere's plasmon needs ε₁ near −3.5 and a small ε₂.", "From 0.47 eV to 2.01 eV, ε₁ is negative for one polarisation and positive for another. But to count as hyperbolic it has to be larger in size than ε₂ in both, and no such range is 0.05 eV wide. Within that stretch it comes nearest at 1.74 eV, where ε is 11 + 33i across c and −8.9 + 28i along c."]}, "run_times": {"this_property": ["r²SCAN single point with independent-particle optics (10 atoms, 288 k-points, 144-point k-mesh for the optics, 173 bands, k·p interpolation between the k-points): 83 s on 4 vCPUs (AMD EPYC)."]}}